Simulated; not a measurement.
{"formula": "BiRhO3", "space_group": "R3c", "property": "band gap under pressure", "method": {"name": "r²SCAN, from cells of slightly less and more volume with the shape and atoms relaxed, at 0 K", "program": "dft", "known_error": "In our tests of r²SCAN on nine mostly stiff crystals without moments, the gap's dE/d ln V was on average 1.0 eV from the measured one and its dE/dP 7 meV per GPa, though a soft crystal's error per GPa can be many times that."}, "notes": ["The slopes leave out spin–orbit coupling, which can change them.", "The remaining notes are on the crystal's structure and ground state.", "With spin–orbit coupling a gap in r²SCAN is usually too narrow, so it needn't be nearer the real one than the gap without."], "caution": "The crystal's structure or ground state is in some doubt; see the notes after the results.", "values": {"gap_slope_with_pressure_meV_per_GPa": 10.1, "gap_slope_with_log_volume_eV": -1.35, "least_direct_gap_slope_with_log_volume_eV": -1.98, "hydrostatic_bulk_modulus_GPa": 133}, "structure": {"cell": {"a": 5.692, "c": 13.243}, "sites": [["Bi", "6a", 0, 0, 0], ["Rh", "6a", 0, 0, 0.2323], ["O", "18b", 0.0935, 0.3647, 0.3002]], "relaxed_in": "r²SCAN", "starting_structure": "a calculated one from the Alexandria database"}, "ground_state": {"method": "r²SCAN", "program": "dft", "energy_above_hull_meV_per_atom": 37, "band_gap_eV": 0.78, "band_gap_with_spin_orbit_eV": 0.66, "magnetic_order": "none"}, "notes_on_the_results": {"notes": ["With 2% less and more volume (steps of 0.02 in ln V), and the shape and atoms relaxed, the pressure changes by +2.82 and −2.50 GPa, which is a bulk modulus of 133 GPa. Each 1% of volume changes a by 0.12% and c by 0.76%.", "The r²SCAN gap changes by +25 meV when squeezed and by −29 meV when stretched, so dE/d ln V is −1.35 eV and dE/dP is 10.1 meV per GPa.", "The least direct gap changes by +38 meV when squeezed and by −41 meV when stretched, so its dE/d ln V is −1.98 eV and its dE/dP is 14.9 meV per GPa.", "The remaining notes are on the crystal's structure and ground state.", "Another structure of this formula, one built by analogy with a form of CaRhO₃, in space group Cmcm, lies 37 meV per atom below the crystal.", "Another structure of this formula, one from the Materials Project in space group Pnma, lies 12 meV per atom below the crystal.", "In our tests on compounds of Rh, Ir, Pd, Pt or Au with oxygen or a halogen, so narrow a gap in r²SCAN was typically 45 to 65% narrower than HSE06's, which may itself be too wide."]}, "run_times": {"this_property": ["r²SCAN relaxation in a fixed cell, 5 runs (10 atoms, 7×7×7 k-mesh): from 8 s to 17 s (both of those: 5 steps) on 16 vCPUs, summing to 63 s.", "r²SCAN single point with band energies, 3 runs (10 atoms, 6×6×6 k-mesh, bands at 44 k-points): 22 to 23 s each on 4 vCPUs (Intel Xeon), summing to 67 s.", "Together these used 21 vCPU-minutes."]}}